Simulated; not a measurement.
{"formula": "Sr2LaZn6", "space_group": "P6/mmm", "property": "electric field gradients and quadrupole couplings", "method": {"name": "r²SCAN", "program": "dft", "known_error": "In our tests on 74 crystals, 83 quadrupole couplings of various elements lay typically 10% from the measured ones, and within 25% four times in five, though small ones can be far off."}, "notes": ["The gradients are for atoms at rest. Vzz is the tensor's principal value of largest size. A coupling is the size of eQVzz/h, for the isotope's tabulated quadrupole moment Q (Stone, IAEA, INDC(NDS)-0833, 2021)."], "caution": "Some of these results are doubtful; see the notes after them.", "structure": {"cell": {"a": 7.817, "c": 4.125}, "sites": [["Sr", "2c", "1/3", "2/3", 0], ["La", "1a", 0, 0, 0], ["Zn", "6k", 0.3328, 0, 0.5]], "relaxed_in": "r²SCAN", "starting_structure": "a calculated one from the Alexandria database"}, "values": {"sites": {"Sr": {"Vzz_1e21_V_per_m2": -1.44, "asymmetry": 0.0, "isotope": "87Sr", "quadrupole_coupling_size_MHz": 10.6, "highest_NQR_line_MHz": 1.77}, "La": {"Vzz_1e21_V_per_m2": -9.28, "asymmetry": 0.0, "Vzz_axis": "along c", "isotope": "139La", "quadrupole_coupling_size_MHz": 46.2, "highest_NQR_line_MHz": 9.9}, "Zn": {"Vzz_1e21_V_per_m2": 7.25, "asymmetry": 0.22, "isotope": "67Zn", "quadrupole_coupling_size_MHz": 21.4, "highest_NQR_line_MHz": 6.36}}}, "ground_state": {"method": "r²SCAN", "program": "dft", "energy_above_hull_meV_per_atom": 21, "magnetic_order": "none"}, "notes_on_the_results": {"notes": ["At Sr and Zn, a coarser mesh of k-points may change the gradient by up to a quarter, or by 0.04 × 10²¹ V/m² where it is small."]}, "run_times": {"this_property": ["r²SCAN single point with electric field gradients (9 atoms, 2,420 k-points): 17 s on 16 vCPUs (AMD EPYC).", "r²SCAN single point with electric field gradients (9 atoms, 1,024 k-points): 29 s on 4 vCPUs (AMD EPYC).", "Together these used 6.5 vCPU-minutes."]}}